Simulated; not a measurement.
{"formula": "YPd2Bi", "space_group": "Pmmn", "property": "relaxed structure and formation energy", "method": {"name": "r²SCAN", "program": "dft", "known_error": "On compounds other than oxides and halides in our tests, it missed measured formation enthalpies by 0.06 eV per atom and volumes by 1.6% on average. Its competing phases and elements may have used any of our builds. Put on one zero, their energies agreed within 0.13 meV per atom in nine of ten, but about one magnetic run in fifty ended in another state."}, "notes": ["A learned potential took the relaxation's first steps, and DFT finished it. No distortion of lower symmetry was looked for, except any that an order of spins or orbitals brings, so the crystal may be unstable against one.", "The values with spin–orbit coupling rest on a further run, with no atom moved. All the others leave it out. In our tests on four compounds of Pb, formation energies lay 0.12 eV per atom below measured enthalpies on average without the coupling, and 0.03 below with it.", "The hull is built from a list of measured and predicted phases of these elements, in the same method. Most of those were relaxed by a learned potential and then loosely by DFT, which in a few left the potential's cell as it was.", "In our tests the cohesive energies of 22 transition metals missed by 0.4 eV per atom on average, and a compound carries its elements' errors in proportion.", "Without spin–orbit coupling, which lowers free atoms of Tl, Pb, Bi and Po, the cohesive energy is too high.", "The states at the Fermi level are averaged over about 0.1 eV.", "The formation energy is relative to hcp Y (ferromagnetic in r²SCAN, unlike the real metal; the moments lower that metal by about 40 meV per Y atom), fcc Pd (ferromagnetic in r²SCAN, unlike the real metal; the moments lower that metal by about 10 meV per Pd atom) and rhombohedral Bi."], "structure": {"origin_choice": 2, "cell": {"a": 4.973, "b": 6.489, "c": 5.075}, "sites": [["Y", "2a", 0.25, 0.25, 0.2129], ["Pd", "4e", 0.25, 0.0058, 0.687], ["Bi", "2b", 0.25, 0.75, 0.2186]], "relaxed_in": "r²SCAN", "before_relaxation": {"source": "a calculated one from the Alexandria database", "space_group": "Pmmn", "origin_choice": 2, "cell": {"a": 5.024, "b": 6.547, "c": 5.1}, "sites": [["Y", "2a", 0.25, 0.25, 0.2174], ["Pd", "4e", 0.25, 0.0025, 0.6957], ["Bi", "2b", 0.25, 0.75, 0.2215]]}}, "values": {"formation_energy_eV_per_atom": -0.771, "energy_above_hull_meV_per_atom": 99, "cohesive_energy_eV_per_atom": 4.42, "band_gap_eV": 0.0, "states_at_fermi_level_per_eV_per_atom": 0.18, "unenhanced_sommerfeld_coefficient_mJ_per_K2_per_mol_of_atoms": 0.42, "density_g_per_cm3": 10.36, "volume_Å3_per_atom": 20.47, "magnetic_order": "none", "formation_energy_with_spin_orbit_eV_per_atom": -0.731, "band_gap_with_spin_orbit_eV": 0.0, "states_at_fermi_level_with_spin_orbit_per_eV_per_atom": 0.17, "dimensions_of_bonding": 3, "is_polar": false, "nearest_neighbours_Å": {"Y–Pd": 2.88, "Pd–Bi": 2.9}, "neighbours": {"Y": "8 Pd (2 at 2.88, 4 at 3.03 and 2 at 3.10 Å) and 4 Bi (2 at 3.24 and 2 at 3.31 Å) [2 more Bi at 3.81 Å]", "Pd": "4 Y (1 at 2.88, 2 at 3.03 and 1 at 3.10 Å), 4 Bi (1 at 2.90, 2 at 2.99 and 1 at 3.17 Å) and 4 Pd (2 at 3.13, 1 at 3.17 and 1 at 3.32 Å) [anticuboctahedron]", "Bi": "8 Pd (2 at 2.90, 4 at 2.99 and 2 at 3.17 Å) and 4 Y (2 at 3.24 and 2 at 3.31 Å) [2 more Y at 3.81 Å]"}, "lowest_mixture_of_other_formulas": [{"formula": "YPdBi", "space_group": "F-43m", "share_of_atoms": 0.5, "formation_energy_eV_per_atom": -1.052, "structure_is_from": "the Materials Project"}, {"formula": "YPd3", "space_group": "Pm-3m", "share_of_atoms": 0.333, "formation_energy_eV_per_atom": -0.883, "structure_is_from": "the Materials Project"}, {"formula": "PdBi", "space_group": "P6_3/mmc", "share_of_atoms": 0.167, "formation_energy_eV_per_atom": -0.298, "structure_is_from": "the Materials Project"}], "energy_above_that_mixture_meV_per_atom": 99}, "notes_on_the_results": {"notes": ["Another structure of this formula, one from the Materials Project in space group Fm-3m, lies 8 meV per atom above the crystal.", "No lower state came from starting with parallel spins.", "Its electrons could fill whole bands, but these overlap the next by at least 0.70 eV."]}, "run_times": {"relaxation_and_ground_state": ["The learned potential PET-MAD, first guess at the structure, which DFT may not use (8 atoms): 15 s on 4 vCPUs (AMD EPYC).", "r²SCAN single point, 5 runs (8 atoms): from 6 s (200 k-points, light settings) to 14 s (500 k-points) on 4 vCPUs (AMD EPYC), summing to 44 s.", "r²SCAN relaxation (8 atoms, 240 k-points, 6 steps): 15 s on 16 vCPUs (Intel Xeon).", "r²SCAN single point with band energies, 2 runs (8 atoms, 280 k-points): 13 s (bands at 250 k-points) and 20 s (bands at 753 k-points) on 16 vCPUs (Intel Xeon).", "r²SCAN single point with band energies, 2 runs (8 atoms, 280 k-points): 8 s (bands at 7 k-points) and 10 s (bands at 24 k-points) on 4 vCPUs (AMD EPYC).", "r²SCAN single point with density of states (8 atoms, 108 k-points, 864-point k-mesh for the density of states): 10 s on 4 vCPUs (AMD EPYC).", "r²SCAN+SOC single point with density of states (8 atoms, 108 k-points, 864-point k-mesh for the density of states): 18 s on 16 vCPUs (AMD EPYC).", "Together these used 23 vCPU-minutes."]}}